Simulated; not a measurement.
{"title": "the first reaction of F₂ near the Ge–Ge dimer bond of (*Ge)₂(*GeF)GeF, on Ge(100)-(2×1), with one F on each dimer atom", "sort": "an etchant's first reaction at a bond", "process": "chemical etching, by neutral molecules or atoms in a vacuum, with no ions, light or solvent", "equation": "the surface + F₂(g) → F (on a further Ge51 and a further Ge56) + F (on its neighbour Ge52), with the surface's Ge51–Ge56 parted", "notation": "A star marks an atom that is bound to the rest of the solid, a dot a dangling bond, and (g) one molecule or atom in the gas.", "surface": "Ge(100)-(2×1), with one F on each dimer atom. It was made from the H-ended face, with F in place of each H.", "molecules": ["F₂, fluorine"], "method": {"slab": "The slab was cut from the bulk crystal, with 7 atomic layers and an H-capped back. The lowest 2 layers and their H are held. For this record DFT relaxed all but the 32 held atoms of the slab's 80 (Ge₅₆H₁₆F₈), in a periodic cell of 11.31 by 11.31 Å at 90° (1.28 nm²) that is 25 Å high. The cell's sides and the held atoms' places were set beforehand, with our DFT code, another plane-wave PAW code.", "dft": "Plane-wave PAW DFT in VASP 6.6.1, with a cutoff of 500 eV, a 2×2 mesh of k-points shifted from Γ by 0.5 and 0.5 of a step, Gaussian smearing of 0.01 eV and a dipole correction. Each gas is one molecule in a box, at the same cutoff. The PAW datasets are VASP's F_GW_new, Ge_GW, Ge_d and H_GW, whose projectors are applied in real space on slabs. Of an element's two, the one with the d shell as valence is for its atoms in the bonds that the search named, those that leave, those bound to N, O or F before the step, and a gas's. Structures were converged on r²SCAN+rVV10's own forces, to 0.045 eV/Å unless a doubt says otherwise, by our optimiser, in which a learned potential only chooses the next point. Each energy is then a single point from a fresh start, with its total moment held at a whole number. Where a closed shell on a slab had orbitals that polarise easily, or a narrow gap, a start with opposed moments was tried too, and a triplet if that won, if the gap was narrow or, in r²SCAN+rVV10, if one atom had filled and empty levels close together. A molecule with a small gap was tried at other total moments. Other methods began from r²SCAN+rVV10's moments, and on a slab kept an open shell's total. The lowest state is given, and that search can miss a lower one. The values in HSE06-D3(BJ), rev-vdW-DF2 and RPBE are such single points on r²SCAN+rVV10's structures, and not those methods' own minima or saddles. RPBE has no dispersion term, so can put a state that dispersion binds, as it does a large adsorbed molecule, far too high. Short launches in RPBE start each run, seed its spins, and print the charges of r²SCAN+rVV10's orbitals, which they then hold still. Their energies and forces, of which VASP can warn, aren't used. HSE06's exact exchange is on VASP's coarser grid (PRECFOCK = Fast), which by an estimate puts about 1% of such cases off by 0.02 to 0.05 eV, or over 10% of a small value.", "search": "Paths were searched with the potential PET-MAD (PET-MAD-S 1.6, learned from r²SCAN without spin), with D3(BJ) added. From 3 choices of reacting atoms it relaxed 80 poses with the bonds half made, tried to climb from 16 of them to saddles, and drove the bonds from 10 other starts, and found 10 paths, repeats included. The choices were of these sorts: end on; side on. One of the lowest paths was then tried in DFT. A lower path, or another reaction altogether, may exist. Any barrier between the gas and the path's start wasn't searched for in DFT. Beside those counts, a second search from 40 new starts, with another learned potential, offered DFT no further path. Paths that begin after some other reaction were refused.", "zero_point_terms": "They are harmonic, from the vibrations of 10 atoms at and around the reacting bonds, with all the others held. DFT's are from central differences of 0.03 Å, which soften the turning of an X–H, so that a free H₂'s or HF's reads up to about 200i cm⁻¹. "}, "known_errors": ["Where 17 saddles from the same search were set against experiments, mostly for small molecules on silicon and metals, r²SCAN+rVV10's energy from the gas was off by 0.38 eV on average (70% of their mean size), and too low in 16. Against seven measured activation energies of eliminations from silanes, halodisilanes and germanes in the gas, r²SCAN+rVV10 with zero-point terms was off by 0.18 eV on average (8%), and missed our mark on the changes between like reactions (0.28 eV off, or about 100% of their mean size). On those molecules ωB97M-V (7%) and CCSD(T) (5%) met our marks. The highest step of one atom's removal didn't predict the measured activation energies of eight whole etches of Si and SiO₂, and missed our mark. Three of those, all by halogens or their atoms, had a stage for which no path to a stable product was found, and the other five were off by 0.8 eV on average (about 80%). These checks, and any counts of repeated searches, are from calculations in our DFT code, another code. The quickest 26 of 28 steps that were searched afresh in both codes had the same sort of outcome, though in one a search found only a part of the path. Their r²SCAN+rVV10 barriers and other energies differed by a mean 0.018 eV (under 2%), and by at most 0.05 eV but for two reaction energies (0.13 and 0.28 eV), whose searches probably found different products. The other 2 weren't compared.", "In a random 44 steps with a whole barrier, a harder search from another seed moved that by a mean 0.04 eV (3%), and lowered no highest saddle by over 0.05 eV, but in two it found only a barrier 0.3 or 0.5 eV (5 or 48%) higher. Of eight with a partial or stray path, it lowered one by 1.05 eV (75% of those barriers' mean). Of 11 with no barrier, it gave a saddle in one. ", "Energies are electronic ones, extrapolated to no smearing, with no zero-point, thermal or entropy terms and no spin–orbit coupling. They hold for this slab and coverage, and the slab's size wasn't varied for this case.", "Only this bond was searched, so the etchant may react more easily at another. "], "doubts": ["Some of these results are doubtful; see the notes after them."], "reacting_bonds": {"mechanism_searched": "A search for the cleavage of just this bond found no path from the whole etchant and surface. So this one asked only for one F–F bond's parting beside it, and the equation tells what followed.", "how_the_search_began": "side on", "bonds_to_break": ["F81–F82"], "pairs_that_the_search_drew_together": ["Ge49–F81", "Ge52–F82"], "bonds_free_to_break_or_stay": ["Ge49–Ge52"]}, "outcome": "No barrier was found along this path. DFT followed it downhill to the reacted state. It starts 0.11 eV below the reactants apart, with the gas's nearest atom 3.1 Å from one of the surface's. The gas can also stay whole, as the adsorbed complex, and the barrier from that is unknown.", "values": [{"quantity": "barrier from the path's start to its end", "definition": "No saddle was found, in r²SCAN+rVV10. The other methods didn't test that.", "eV": {"r²SCAN+rVV10": 0.0}}, {"quantity": "adsorption energy", "definition": "The energy of the adsorbed complex less that of the reactants apart. It's negative where the gas binds, before it reacts. Only places near the reacting sites were searched.", "eV": {"r²SCAN+rVV10": -0.28, "HSE06-D3(BJ)": -0.05, "rev-vdW-DF2": -0.18, "RPBE": 0.2}, "agreement": "The slab's 3 methods with dispersion agree on the sign, and span 0.23 eV, or 82% of r²SCAN+rVV10's value. RPBE, without dispersion, has the opposite sign to r²SCAN+rVV10.", "zero_point_term_to_add_eV": {"r²SCAN+rVV10": 0.03}}, {"quantity": "reaction energy", "definition": "The energy of the path's end less that of the reactants apart. It's negative where the step releases energy. The product is the minimum in which this path ends, and may not be the lowest.", "eV": {"r²SCAN+rVV10": -5.64, "HSE06-D3(BJ)": -5.28, "rev-vdW-DF2": -5.4, "RPBE": -4.76}, "agreement": "The slab's 3 methods with dispersion agree on the sign, and span 0.36 eV, or 6% of r²SCAN+rVV10's value. RPBE, without dispersion, has the same sign as r²SCAN+rVV10.", "zero_point_term_to_add_eV": {"r²SCAN+rVV10": 0.03}}], "states": {"about": "All of these are r²SCAN+rVV10's, unless a key names another method. An atom's number is its place in the cell, and a bonded neighbour is any atom within about 1.3 times the sum of the covalent radii, which at a saddle can be a mere contact. Energies count from the surface before the step, with any arriving gas far away. A slab's gap and edges are those of the whole thin slab at its k-points, surface states and underside included, so they aren't the material's own. Those points omit Γ, so they can overstate even the slab's gap, and serve only to compare states. Where a molecule has no bound empty level, its LUMO is a state of its box. The dipole is the whole cell's, and is positive where its positive end is on top. Bader's charges are left out where their basins were doubtful, and on a slab with covalent bonds between like atoms, where their signs can mislead. Hirshfeld's are on another scale, and are usually several times smaller. ", "in_order": [{"state": "the surface before the step", "is": "a minimum", "lengths_Å": {"Ge49–Ge52": 2.52}, "bonded_neighbours_Å": {"Ge49": "F73 1.74, Ge42 2.44, Ge41 2.44, Ge52 2.52", "Ge52": "F76 1.74, Ge45 2.44, Ge44 2.44, Ge49 2.52"}, "hirshfeld_charges_e": {"Ge49": 0.21, "Ge52": 0.21}, "gap_eV": {"r²SCAN+rVV10": 1.35, "HSE06-D3(BJ)": 1.74}, "band_edges_from_the_vacuum_eV": {"r²SCAN+rVV10": {"highest_filled": -7.3, "lowest_empty": -5.94}, "HSE06-D3(BJ)": {"highest_filled": -7.59, "lowest_empty": -5.85}}, "dipole_e_Å": -1.77}, {"state": "the arriving gas", "is": "a molecule of F₂", "lengths_Å": {"F81–F82": 1.4}, "bonded_neighbours_Å": {"F81": "F82 1.40", "F82": "F81 1.40"}, "hirshfeld_charges_e": {"F81": 0.0, "F82": 0.0}, "homo_lumo_gap_eV": {"r²SCAN+rVV10": 4.66, "HSE06-D3(BJ)": 7.13}}, {"state": "the adsorbed complex", "is": "a minimum off the path, the lowest that was found with the gas whole, which may lie at another site", "energy_eV": -0.28, "lengths_Å": {"F81–F82": 1.42, "F82–F79": 2.35, "F81–F75": 2.37}, "bonded_neighbours_Å": {"F75": "Ge51 1.75", "F79": "Ge55 1.75", "F81": "F82 1.42", "F82": "F81 1.42"}, "hirshfeld_charges_e": {"F75": -0.21, "F79": -0.21, "F81": 0.02, "F82": 0.02}, "gap_eV": {"r²SCAN+rVV10": 1.08, "HSE06-D3(BJ)": 1.74}, "dipole_e_Å": -1.76}, {"state": "the path's start", "is": "no minimum, but the point from which DFT's free relaxation began, as the potential's search placed it", "energy_eV": -0.11, "lengths_Å": {"F81–F82": 1.4, "Ge49–F81": 4.25, "Ge52–F82": 4.01, "Ge49–Ge52": 2.52}}, {"state": "the path's end", "is": "a minimum", "energy_eV": -5.64, "lengths_Å": {"F81–F82": 2.68, "Ge49–F81": 2.97, "Ge52–F82": 4.12, "Ge49–Ge52": 2.53}, "bonded_neighbours_Å": {"Ge49": "F73 1.74, Ge42 2.44, Ge41 2.45, Ge52 2.53", "Ge52": "F76 1.74, F81 1.82, Ge44 2.47, Ge49 2.53, Ge45 2.65", "F81": "Ge52 1.82", "F82": "Ge56 1.92, Ge51 1.93"}, "hirshfeld_charges_e": {"Ge49": 0.22, "Ge52": 0.3, "F81": -0.25, "F82": -0.13}, "gap_eV": {"r²SCAN+rVV10": 1.13, "HSE06-D3(BJ)": 1.49}, "dipole_e_Å": -1.81, "other_bonds_since_the_reactants": "Ge51–F82, Ge52–F81 and Ge56–F82 formed, and Ge51–Ge56 parted"}]}, "structures": {"about": "Positions in Å of the reacting groups and the atoms that hold them, with the vacuum along +z. The minima and saddles are r²SCAN+rVV10's. The slab is periodic in its plane, so two bonded atoms may be printed a cell apart.", "the path's start": "Ge41 4.30 4.19 14.04; Ge42 7.13 7.02 14.04; Ge44 7.02 1.47 14.04; Ge45 9.84 4.30 14.04; Ge49 6.18 5.14 15.28; Ge51 5.14 0.52 15.28; Ge52 7.96 3.35 15.29; Ge56 3.36 2.31 15.28; F73 5.73 5.60 16.90; F76 8.41 2.92 16.91; F81 6.59 3.89 19.33; F82 5.75 3.03 18.62", "the path's end": "Ge41 4.37 4.28 14.01; Ge42 7.14 7.05 14.03; Ge44 7.14 1.52 14.02; Ge45 9.69 4.18 14.19; Ge49 6.18 5.25 15.36; Ge51 5.52 0.15 15.22; Ge52 7.70 3.25 15.68; Ge56 2.96 2.69 15.20; F73 5.50 5.82 16.85; F76 8.85 3.03 16.97; F81 6.31 2.57 16.64; F82 4.09 1.28 15.86"}, "notes_on_the_results": {"doubts": ["By the path's end, Ge51–Ge56 parted too. The search didn't ask for that, and the energies include it."]}, "run_times": ["r²SCAN+rVV10 relaxation in VASP, with the learned potential PET-MAD choosing the steps (80 atoms): 1,267 s on 16 vCPUs (AMD EPYC).", "r²SCAN+rVV10 single point in VASP, after a rough start in RPBE, 9 runs (80 to 82 atoms): 238 to 770 s each on 32 vCPUs (AMD EPYC, Intel Xeon).", "search for the step's paths with the learned potential PET-MAD and D3(BJ), 2 runs (82 atoms): 742 to 2,741 s each on 16 vCPUs (AMD EPYC, Intel Xeon).", "starts for a second search with the learned potential PET-MAD and D3(BJ), 2 runs (82 atoms): 167 to 235 s each on 8 vCPUs (AMD EPYC, Intel Xeon).", "searches for saddles and their ends with a learned potential, and not DFT, 2 runs (82 atoms): 132 to 172 s each on one shared H100.", "search for the lowest product with the learned potential PET-MAD and D3(BJ) (82 atoms): 418 s on 16 vCPUs (AMD EPYC).", "r²SCAN+rVV10 relaxation in VASP, with the learned potential PET-MAD choosing the steps, 6 runs (80 to 82 atoms): 499 to 3,380 s each on 32 vCPUs (AMD EPYC, Intel Xeon).", "r²SCAN+rVV10 relaxation of a molecule in VASP, with the learned potential PET-MAD choosing the steps (2 atoms): 123 s on 8 vCPUs (AMD EPYC).", "r²SCAN+rVV10 single point of a molecule in VASP, after a rough start in RPBE (2 atoms): 95 s on 8 vCPUs (AMD EPYC).", "rev-vdW-DF2 single point of a molecule in VASP, after a rough start in RPBE (2 atoms): 82 s on 8 vCPUs (AMD EPYC).", "RPBE single point of a molecule in VASP, after a rough start in RPBE (2 atoms): 48 s on 8 vCPUs (AMD EPYC).", "HSE06-D3(BJ) single point of a molecule in VASP, after a rough start in RPBE (2 atoms): 30 s on 8 vCPUs (AMD EPYC).", "rev-vdW-DF2 single point in VASP, after a rough start in RPBE, 4 runs (80 to 82 atoms): 223 to 423 s each on 16 vCPUs (AMD EPYC).", "RPBE single point in VASP, after a rough start in RPBE, 4 runs (80 to 82 atoms): 198 to 234 s each on 16 vCPUs (AMD EPYC, Intel Xeon).", "HSE06-D3(BJ) single point in VASP, after a rough start in RPBE, 4 runs (80 to 82 atoms): 1,123 to 1,908 s each on 32 vCPUs (AMD EPYC, Intel Xeon).", "r²SCAN+rVV10 force constants by finite differences in VASP, 4 runs (80 to 82 atoms): 4,749 to 10,953 s each on 32 vCPUs (AMD EPYC, Intel Xeon).", "r²SCAN+rVV10 force constants by finite differences in VASP (2 atoms): 323 s on 8 vCPUs (AMD EPYC).", "r²SCAN+rVV10 search for saddles and their ends in VASP, with the learned potential PET-MAD choosing the steps (82 atoms): 3,440 s on 32 vCPUs (AMD EPYC).", "search for open lines to the bond with the learned potential PET-MAD and D3(BJ) (82 atoms): 386 s on 16 vCPUs (AMD EPYC).", "search for an intact product with the learned potential PET-MAD and D3(BJ) (82 atoms): 207 s on 16 vCPUs (Intel Xeon)."]}